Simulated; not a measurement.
{"material": "amorphous SiO₂/largely crystalline HfO₂ with an oxide layer of 75% Ac and 25% Mg", "family": "dipole layers between amorphous silica and largely crystalline hafnia", "design": {"dopant": "Mg", "codopant": "Ac", "share": 75}, "added_cations_1e14_per_cm2": {"Ac": 5.44, "Mg": 1.81}, "method": "Learned potentials made this structure. NEP89 quenched the two films, and PET-MAD relaxed them, and then, with every mass set to 25 u, melted the middle of the stack at 5000 K, held it at 3200 K for 4.5 ps, cooled it to 1400 K in 9 ps and then to 100 K, and relaxed it. r²SCAN at 500 eV (PAW, Γ point, dipole correction) then relaxed it for up to 12 steps, towards 0.12 eV/Å. Atoms tagged 0 stayed where the potentials put them, and those tagged 2 moved as one body. The undoped stacks' and crystalline oxides' values were calculated beforehand in the DFT code, with the same PAW files. A threshold shift is the vacuum step of a blank, which is the same stack with a layer of HfO₂, less this stack's.", "check_against_measurements": "This method missed its check: for six elements, differences between mean shifts were 0.32 V off, where 0.25 was allowed and predicting no change gives 0.44. That supports a large change's direction, and not its size. The other quantities are unchecked. No measured shift was compared for Ac.", "limits": "There is no silicon channel, gate metal or fixed charge, and the layer was put at the interface by hand. The potentials have no explicit long-range electrostatics. PET-MAD's energies favour large dipoles more than r²SCAN's do, so it probably exaggerates differences between layers. The slab's free faces can set its gap. The melt's height is fixed by an assumed volume for each oxide, which the added thickness mostly repeats.", "note": "This is one small glass. Its step scatters from glass to glass by 0.6 to 1.2 V, depending on the layer, so only the mean of many is a prediction. A state's shares are as the DFT code divides it among the atoms, and another division would give other shares.", "zero_of_the_shifts": "The blank only adds HfO₂ to HfO₂, which should shift nothing, yet its vacuum step lies 0.26 ± 0.05 V from that of the stack with no layer, for an unknown cause. So the zero of these shifts is unsure by about that much, and those from the blank were mostly more negative than the measured ones.", "threshold_shift_of_all_cells_V": {"mean": -0.437, "standard_error": 0.076, "cells": 127, "mean_from_the_stack_with_no_layer": -0.168}, "r2SCAN": {"vacuum_step_hafnia_less_silica_eV": -0.218, "slab_gap_eV": 4.009, "highest_filled_state_shares": {"O": 0.95, "Si": 0.0, "Hf": 0.03, "Ac": 0.02, "Mg": 0.0}, "lowest_empty_state_shares": {"O": 0.69, "Si": 0.27, "Hf": 0.0, "Ac": 0.02, "Mg": 0.02}, "threshold_shift_V": -1.282, "largest_force_left_eV_per_angstrom": 0.089, "dopants": {"Ac": {"effective_coordination_number": 5.72, "oxygen_bond_angstrom": 2.539, "share_of_its_oxygens_on_Si": 0.54, "share_of_its_oxygens_on_Hf": 0.5}, "Mg": {"effective_coordination_number": 4.24, "oxygen_bond_angstrom": 2.007, "share_of_its_oxygens_on_Si": 0.67, "share_of_its_oxygens_on_Hf": 0.33}}, "Si_O_Si_bridges": 41, "oxygens_on_one_Si": 14, "O_O_bonds": 0}, "structure_from_the_learned_potentials": {"cell_angstrom": [10.5, 10.5, 30.0], "elements": "O Si O O O O Si O O O Si O O O Si O O Si O Si O Si O O O Si O Si Si O Si Si O O O O Si O O O O O Si O O O O O Si Si Si Si O O O O O O O O Si O O Si Si Si O O Si O Si O O Hf O Hf Hf Hf Hf O Hf O Hf Hf O O Hf O Hf O Hf O Hf O O Hf O O O Hf O Hf O O O O O O O O O O Hf O O O O O O O O O O O Hf Hf Hf O Hf O O Hf O O O O Hf O Hf O Hf O O O O Ac O Ac Mg O O O O Ac O O Ac O Ac O Mg O Ac", "tags": "0101000010011010010001010111010000100011110111101101010110111110100100111122112212211212121122221111122122211221212221111222122111121211122221211111111111111111111", "positions_angstrom": [[2.121, 7.28, 5.474], [6.966, 9.528, 9.764], [10.264, 1.556, 8.209], [4.226, 0.645, 12.585], [2.691, 8.242, 7.963], [8.355, 8.876, 7.028], [4.831, 10.38, 6.358], [0.05, 10.174, 6.248], [2.349, 0.055, 14.534], [6.27, 8.581, 8.596], [0.687, 0.964, 6.985], [3.52, 8.8, 11.717], [1.28, 2.708, 10.286], [10.127, 7.461, 5.845], [9.477, 3.626, 13.885], [0.096, 8.623, 8.261], [5.405, 4.219, 6.624], [5.607, 5.582, 10.447], [1.073, 3.748, 7.814], [0.381, 2.865, 8.968], [3.674, 9.359, 5.779], [7.773, 1.672, 15.443], [3.021, 3.514, 5.951], [8.1, 8.612, 10.501], [0.8, 4.905, 5.49], [3.838, 6.848, 15.276], [4.224, 7.032, 13.684], [2.868, 1.116, 13.471], [0.868, 6.426, 6.058], [4.473, 6.497, 11.135], [1.425, 3.586, 6.238], [3.498, 0.993, 8.58], [4.831, 1.484, 5.884], [4.603, 10.494, 7.95], [7.817, 0.409, 9.404], [6.742, 6.724, 6.867], [9.913, 8.779, 6.798], [4.023, 2.496, 8.182], [3.435, 0.555, 10.133], [9.72, 6.535, 11.326], [7.07, 0.753, 14.28], [5.777, 4.179, 11.195], [6.857, 8.356, 7.11], [1.37, 7.428, 10.132], [0.257, 8.633, 12.427], [9.265, 3.096, 9.686], [7.222, 6.103, 10.675], [1.055, 6.288, 7.676], [0.672, 7.35, 11.602], [3.531, 7.24, 12.237], [1.317, 7.613, 8.566], [8.204, 7.226, 11.407], [0.813, 2.128, 5.835], [8.107, 4.129, 13.182], [2.126, 0.716, 7.728], [3.335, 2.533, 14.056], [1.664, 1.165, 12.376], [6.137, 9.443, 6.114], [7.52, 2.151, 11.334], [10.438, 3.134, 12.602], [4.232, 10.171, 11.26], [9.89, 1.014, 11.075], [1.676, 1.169, 17.106], [5.452, 5.758, 7.237], [8.561, 1.609, 10.258], [3.242, 7.932, 6.446], [4.287, 6.706, 6.63], [5.779, 9.932, 10.812], [4.372, 2.923, 6.639], [5.309, 5.519, 8.844], [0.576, 2.039, 11.628], [1.01, 5.642, 17.17], [4.585, 7.763, 19.687], [8.09, 5.838, 18.999], [2.591, 3.444, 22.505], [4.341, 4.858, 22.991], [2.689, 3.137, 20.46], [7.902, 0.817, 18.994], [4.34, 10.105, 23.004], [6.095, 5.97, 22.711], [6.034, 8.883, 20.422], [9.59, 3.44, 22.509], [0.84, 4.855, 22.991], [2.78, 8.767, 20.313], [6.308, 4.732, 18.594], [2.59, 0.718, 22.708], [9.367, 8.602, 20.388], [4.34, 8.731, 24.476], [0.848, 5.582, 19.105], [7.837, 3.482, 24.464], [4.525, 0.981, 18.29], [8.877, 8.865, 15.222], [9.592, 2.189, 24.093], [2.59, 8.692, 22.521], [4.337, 3.486, 24.462], [0.842, 10.103, 23.004], [7.482, 7.526, 19.994], [0.851, 4.464, 20.885], [9.7, 1.704, 18.706], [9.811, 2.998, 20.351], [9.252, 9.704, 18.745], [7.843, 4.856, 22.994], [0.84, 6.29, 24.522], [7.691, 4.737, 20.844], [4.341, 1.047, 24.521], [6.088, 3.445, 22.507], [6.088, 8.693, 22.521], [1.108, 1.879, 20.255], [9.571, 4.386, 18.899], [0.841, 1.045, 24.523], [0.844, 3.484, 24.462], [10.321, 4.639, 14.786], [2.591, 7.436, 24.1], [4.285, 2.034, 20.102], [7.846, 6.289, 24.524], [9.59, 0.712, 22.713], [6.093, 0.718, 22.71], [2.174, 7.008, 19.562], [9.875, 6.853, 19.647], [6.328, 2.121, 18.624], [0.781, 9.527, 20.575], [9.592, 5.968, 22.706], [9.589, 8.689, 22.52], [4.341, 6.291, 24.52], [6.155, 3.41, 20.348], [7.839, 10.103, 23.006], [6.091, 2.193, 24.092], [8.215, 6.768, 17.239], [2.529, 9.806, 16.356], [7.928, 2.163, 20.548], [4.458, 10.216, 16.695], [2.592, 2.194, 24.09], [7.836, 9.984, 20.875], [2.59, 5.97, 22.706], [4.203, 2.605, 17.174], [4.353, 9.916, 20.983], [0.682, 0.246, 18.617], [7.841, 1.044, 24.526], [9.592, 7.436, 24.1], [0.841, 8.731, 24.476], [6.093, 7.439, 24.102], [4.404, 4.562, 20.795], [7.836, 8.73, 24.478], [6.196, 10.042, 18.753], [2.818, 10.162, 18.843], [6.914, 8.812, 16.5], [2.575, 7.842, 15.607], [8.88, 9.848, 13.174], [7.93, 4.148, 11.229], [3.53, 5.312, 15.706], [5.076, 7.256, 16.256], [9.204, 2.194, 14.752], [2.422, 4.164, 18.76], [10.373, 7.067, 15.73], [7.834, 7.707, 12.866], [6.83, 2.999, 15.529], [2.032, 3.434, 16.185], [0.853, 9.168, 17.278], [5.817, 2.772, 13.227], [1.986, 6.68, 12.376], [5.989, 3.368, 17.165], [7.855, 0.823, 16.808], [4.152, 5.928, 18.343]]}, "structure_after_r2SCAN": {"cell_angstrom": [10.5, 10.5, 30.0], "elements": "O Si O O O O Si O O O Si O O O Si O O Si O Si O Si O O O Si O Si Si O Si Si O O O O Si O O O O O Si O O O O O Si Si Si Si O O O O O O O O Si O O Si Si Si O O Si O Si O O Hf O Hf Hf Hf Hf O Hf O Hf Hf O O Hf O Hf O Hf O Hf O O Hf O O O Hf O Hf O O O O O O O O O O Hf O O O O O O O O O O O Hf Hf Hf O Hf O O Hf O O O O Hf O Hf O Hf O O O O Ac O Ac Mg O O O O Ac O O Ac O Ac O Mg O Ac", "tags": "0101000010011010010001010111010000100011110111101101010110111110100100111122112212211212121122221111122122211221212221111222122111121211122221211111111111111111111", "positions_angstrom": [[2.121, 7.28, 5.474], [7.018, 9.518, 9.751], [10.264, 1.556, 8.209], [4.307, 0.632, 12.555], [2.691, 8.242, 7.963], [8.355, 8.876, 7.028], [4.831, 10.38, 6.358], [0.05, 10.174, 6.248], [2.491, 0.018, 14.479], [6.27, 8.581, 8.596], [0.687, 0.964, 6.985], [3.551, 8.79, 11.635], [1.335, 2.686, 10.238], [10.127, 7.461, 5.845], [9.599, 3.669, 13.829], [0.096, 8.623, 8.261], [5.405, 4.219, 6.624], [5.677, 5.567, 10.438], [1.073, 3.748, 7.814], [0.381, 2.865, 8.968], [3.674, 9.359, 5.779], [7.919, 1.759, 15.416], [3.021, 3.514, 5.951], [8.169, 8.587, 10.425], [0.8, 4.905, 5.49], [3.991, 6.935, 15.231], [4.308, 7.115, 13.626], [2.948, 1.11, 13.43], [0.868, 6.426, 6.058], [4.545, 6.483, 11.117], [1.425, 3.586, 6.238], [3.498, 0.993, 8.58], [4.831, 1.484, 5.884], [4.603, 10.494, 7.95], [7.864, 0.4, 9.371], [6.742, 6.724, 6.867], [9.913, 8.779, 6.798], [4.023, 2.496, 8.182], [3.469, 0.548, 10.121], [9.776, 6.506, 11.273], [7.181, 0.821, 14.287], [5.869, 4.155, 11.149], [6.857, 8.356, 7.11], [1.394, 7.435, 10.122], [0.312, 8.556, 12.479], [9.294, 3.104, 9.671], [7.285, 6.095, 10.614], [1.055, 6.288, 7.676], [0.725, 7.307, 11.608], [3.591, 7.244, 12.192], [1.317, 7.613, 8.566], [8.266, 7.212, 11.368], [0.813, 2.128, 5.835], [8.223, 4.151, 13.125], [2.126, 0.716, 7.728], [3.387, 2.54, 13.997], [1.738, 1.134, 12.332], [6.137, 9.443, 6.114], [7.594, 2.106, 11.339], [10.534, 3.145, 12.529], [4.286, 10.162, 11.238], [9.971, 1.002, 11.015], [1.771, 1.238, 16.991], [5.452, 5.758, 7.237], [8.614, 1.59, 10.246], [3.242, 7.932, 6.446], [4.287, 6.706, 6.63], [5.834, 9.919, 10.793], [4.372, 2.923, 6.639], [5.309, 5.519, 8.844], [0.658, 2.02, 11.595], [1.197, 5.776, 17.133], [4.741, 7.977, 19.528], [8.267, 5.981, 18.944], [2.762, 3.579, 22.45], [4.513, 4.993, 22.936], [2.859, 3.272, 20.408], [8.075, 0.973, 18.964], [4.512, 10.24, 22.95], [6.267, 6.105, 22.656], [6.201, 9.014, 20.359], [9.761, 3.575, 22.454], [1.012, 4.99, 22.936], [2.945, 8.915, 20.245], [6.477, 4.875, 18.553], [2.762, 0.853, 22.654], [9.537, 8.744, 20.324], [4.511, 8.866, 24.422], [1.014, 5.725, 19.061], [8.008, 3.618, 24.409], [4.706, 1.101, 18.269], [9.022, 9.009, 15.166], [9.763, 2.324, 24.038], [2.762, 8.827, 22.466], [4.509, 3.621, 24.407], [1.013, 10.239, 22.95], [7.648, 7.67, 19.938], [1.022, 4.605, 20.846], [9.869, 1.853, 18.676], [9.982, 3.145, 20.302], [9.416, 9.847, 18.698], [8.014, 4.991, 22.94], [1.012, 6.425, 24.467], [7.863, 4.884, 20.806], [4.513, 1.182, 24.466], [6.259, 3.581, 22.452], [6.26, 8.828, 22.466], [1.277, 2.02, 20.22], [9.739, 4.522, 18.857], [1.013, 1.181, 24.468], [1.015, 3.619, 24.407], [10.478, 4.686, 14.693], [2.763, 7.572, 24.046], [4.458, 2.169, 20.082], [8.018, 6.425, 24.47], [9.762, 0.848, 22.659], [6.264, 0.853, 22.656], [2.346, 7.13, 19.567], [10.039, 6.99, 19.617], [6.502, 2.27, 18.595], [0.946, 9.668, 20.541], [9.764, 6.103, 22.652], [9.76, 8.824, 22.465], [4.512, 6.426, 24.466], [6.326, 3.565, 20.291], [8.011, 10.238, 22.952], [6.263, 2.329, 24.037], [8.402, 6.886, 17.199], [2.687, 9.891, 16.343], [8.099, 2.317, 20.519], [4.607, 10.335, 16.676], [2.763, 2.329, 24.036], [8.001, 10.125, 20.832], [2.761, 6.105, 22.651], [4.354, 2.714, 17.171], [4.524, 10.047, 20.937], [0.835, 0.375, 18.552], [8.013, 1.18, 24.472], [9.764, 7.571, 24.046], [1.013, 8.866, 24.422], [6.264, 7.574, 24.047], [4.57, 4.7, 20.753], [8.008, 8.865, 24.423], [6.37, 10.202, 18.723], [2.969, 10.348, 18.81], [7.062, 8.957, 16.492], [2.736, 7.914, 15.616], [8.922, 9.906, 13.099], [7.976, 4.117, 11.201], [3.716, 5.391, 15.65], [5.249, 7.363, 16.164], [9.345, 2.254, 14.712], [2.562, 4.279, 18.718], [10.531, 7.212, 15.673], [7.863, 7.714, 12.799], [6.973, 3.085, 15.492], [2.122, 3.566, 16.122], [1.052, 9.227, 17.317], [5.869, 2.782, 13.262], [2.07, 6.628, 12.318], [6.138, 3.5, 17.124], [8.024, 0.955, 16.801], [4.283, 6.053, 18.26]]}, "run_times": ["melt and quench of 2 cells with the learned potential PET-MAD, 64 runs (163 atoms): 2,132 to 4,833 s each on 4 vCPUs (AMD EPYC, Intel Xeon).", "r²SCAN relaxation, 127 runs (163 atoms): 269 to 2,180 s each on 16 vCPUs (AMD EPYC, Intel Xeon).", "HSE06 single point, 4 runs (163 atoms): 701 to 1,604 s each on 16 vCPUs (AMD EPYC, Intel Xeon)."]}